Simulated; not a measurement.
{"formula": "Ti2PdSn", "space_group": "I4/mmm", "property": "plasma frequency and Fermi velocity", "method": {"name": "r²SCAN", "program": "The DFT code and BoltzTraP2 26.3.1", "known_error": "In our tests on 28 metals, its plasma frequencies missed the measured ones by 13% in the median and were mostly too high, most of all in the magnets Fe and FeSn, at 1.7 and 2.6 times the measured."}, "notes": ["BoltzTraP2 interpolated the bands from 657 irreducible k-points. The sums over the Fermi surface are at 300 K, without spin–orbit coupling. The plasma frequency is Drude's, unscreened. All electrons are taken to have one mean free path λ, which isn't calculated. Correlations that make electrons heavier are left out.", "These are the figures of the magnetic order that is given, and can change much with that order.", "The remaining notes are on the crystal's structure and ground state.", "r²SCAN can give a metal moments that are too large, or that the real one lacks, and can choose the wrong order."], "values": {"plasma_frequency_eV": 4.5, "rms_fermi_velocity_1e5_m_per_s": 4.34, "resistivity_times_mean_free_path_1e-16_ohm_m2": 12.9, "lowest_plasma_frequency_eV": 2.8, "highest_plasma_frequency_eV": 5.14, "resistivity_times_mean_free_path_along_best_axis_1e-16_ohm_m2": 10.7, "resistivity_times_mean_free_path_along_worst_axis_1e-16_ohm_m2": 22.5, "spin_polarisation_of_current_percent": -22}, "structure": {"cell": {"a": 4.029, "c": 8.501}, "sites": [["Ti", "4d", 0, 0.5, 0.25], ["Pd", "2a", 0, 0, 0], ["Sn", "2b", 0, 0, 0.5]], "relaxed_in": "r²SCAN", "starting_structure": "a calculated one from the Alexandria database"}, "ground_state": {"method": "r²SCAN", "program": "dft", "energy_above_hull_meV_per_atom": 5, "magnetic_order": "ferromagnetic"}, "notes_on_the_results": {"notes": ["The plasma frequency is 5.14 eV in the ab plane and 2.80 along c, with a root mean square of 4.50.", "The resistivity times λ is 10.7 × 10⁻¹⁶ Ω m² in the ab plane and 22.5 along c, with a harmonic mean of 12.9.", "The mean plasma frequency is 2.81 eV for the majority spin and 3.51 eV for the minority spin, which add in squares. In these sums the two spins have 0.55 and 0.16 states per eV and atom, with root-mean-square velocities of 3.08 and 7.12 × 10⁵ m/s. With one relaxation time, the current's spin polarisation is 22%, in favour of the minority spin."]}, "run_times": {"this_property": ["r²SCAN single point with band energies, 5 runs (4 atoms, 3,456 k-points, spin-polarised): from 12 s (bands at 105 k-points) to 18 s (bands at 657 k-points) on 16 vCPUs (AMD EPYC), summing to 75 s.", "BoltzTraP2, band interpolation and Boltzmann transport, 3 runs (4 atoms, 7 bands): from 9 s (105 irreducible k-points) to 11 s (278 irreducible k-points) on 4 vCPUs (AMD EPYC), summing to 30 s.", "Together these used 22 vCPU-minutes."]}}